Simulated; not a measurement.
{"formula": "Ti2Bi", "space_group": "I4/mmm", "property": "surface energy and work function", "of": {"face": "(1 0 1)", "terminations": ["Ti, with Ti at 0.54 Å and Ti at 1.08 Å beneath it as cut", "Bi, with Ti at 0.62 Å beneath it as cut"]}, "method": {"name": "r²SCAN on a slab", "program": "dft", "known_error": "In our r²SCAN tests on four faces of Fe and Ni, work functions were 0.25 to 1.0 eV too low, and Fe's mean surface energy matched measurement; other magnets' are untested."}, "notes": ["Those differ slightly, which adds to the error of any difference between the runs, and can by itself fail a check.", "The slab was started in the crystal's magnetic order, and no other was tried at the face.", "The surface stress is rough: in our test on one face of a metal, it went from 0.8 to 1.9 N/m with the mesh and the thickness.", "The moments are sizes, for each element's outermost atoms, however deep those lie. Each is within a sphere whose radius is about 0.4 of its atom's shortest bond, so a change in that bond at the face changes the value by that alone.", "The cut breaks 22.4 Ti–Bi (2.99 to 3.07 Å) and 12.8 Ti–Ti (2.82 to 3.06 Å) bonds per nm², for the two new faces together.", "The slab's two sides differ, so its energy and stress are their means, and any pair of numbers is in the order of the terminations.", "The slab is bare and stoichiometric. A learned potential (PET-OMat) chose its cut and starting positions, from which r²SCAN relaxed it, with its middle held. A reconstruction may have been missed, and no other thickness was tried.", "The values leave out spin–orbit coupling.", "The remaining notes are on the crystal's structure and ground state.", "r²SCAN can give a metal moments that are too large, or that the real one lacks, and can choose the wrong order."], "structure": {"cell": {"a": 4.329, "c": 13.799}, "sites": [["Ti", "4c", 0, 0.5, 0], ["Ti", "4e", 0, 0, 0.1312], ["Bi", "4e", 0, 0, 0.3505]], "relaxed_in": "r²SCAN", "starting_structure": "a calculated one from the Materials Project", "slab": {"atoms": 36, "thickness_A": 12.4, "surface_cell": {"a": 7.55, "b": 8.66, "gamma": 73.3}}}, "values": {"mean_surface_energy_J_per_m2": 1.46, "work_function_eV": [3.71, 4.24], "mean_tensile_surface_stress_averaged_over_directions_N_per_m": 0.9, "outer_atoms_move_out_from_slab_middle_A": [{"Ti": -0.06}, {"Bi": -0.09}], "moment_within_spheres_of_topmost_atoms_μB": [{"Ti": 1.48}, {"Ti": 0.34}], "their_moment_within_spheres_in_the_crystal_μB": [{"Ti": 1.38}, {"Ti": 0.0}]}, "ground_state": {"method": "r²SCAN", "program": "dft", "energy_above_hull_meV_per_atom": 0, "magnetic_order": "antiferromagnetic"}, "notes_on_the_results": {"notes": ["Another cut of this face gives 1.38 J/m², as the mean of its two sides.", "Another cut of this face gives 1.38 J/m²."]}, "run_times": {"this_property": ["The learned potential PET-OMat, first guess at the structure, which DFT may not use (12 atoms): 9 s on 4 vCPUs (Intel Xeon).", "The learned potential PET-OMat, screening and relaxations of candidate slabs, 3 runs (at most 96 atoms): from 97 s (1 face) to 4.2 min (12 faces) on 16 vCPUs, summing to 8.0 min.", "r²SCAN relaxation in a fixed cell, 2 runs (spin-polarised, cell with vacuum): 66 s (24 atoms, 36 k-points, 5 steps) and 8.9 min (36 atoms, 25 k-points, 9 steps) on 16 vCPUs (AMD EPYC).", "r²SCAN single point, 4 runs (spin-polarised): from 56 s (24 atoms, 81 k-points, cell with vacuum) to 6.1 min (36 atoms, 56 k-points, cell with vacuum) on 16 vCPUs (AMD EPYC), summing to 10 min.", "r²SCAN relaxation in a fixed cell (36 atoms, 25 k-points, spin-polarised, cell with vacuum, 12 steps): 88 min on 16 vCPUs (AMD EPYC).", "r²SCAN relaxation in a fixed cell (36 atoms, 25 k-points, spin-polarised, cell with vacuum, 10 steps): 3.0 h on 32 vCPUs (AMD EPYC).", "r²SCAN single point (36 atoms, 56 k-points, spin-polarised, cell with vacuum): 34 min on 16 vCPUs (AMD EPYC).", "r²SCAN relaxation in a fixed cell, with its SCF unconverged, 3 runs (spin-polarised, cell with vacuum): from 57 min (36 atoms, 25 k-points, 3 steps) to 2.8 h (48 atoms, 20 k-points) on 16 vCPUs (AMD EPYC), summing to 5.1 h.", "r²SCAN single point, 2 runs (spin-polarised): 4.5 min (36 atoms, 56 k-points, cell with vacuum) and 9.4 min (24 atoms, 504 k-points) on 16 vCPUs (AMD EPYC).", "r²SCAN single point (96 atoms, 24 k-points, spin-polarised, cell with vacuum): 14 min on 32 vCPUs (Intel Xeon).", "r²SCAN relaxation in a fixed cell, out of memory (48 atoms, 20 k-points, spin-polarised, cell with vacuum): 4 s on 32 vCPUs (AMD EPYC).", "r²SCAN relaxation in a fixed cell (96 atoms, 12 k-points, spin-polarised, cell with vacuum, 9 steps): 20 min on 32 vCPUs (AMD EPYC).", "Together these used 238 vCPU-hours.", "These runs were for 6 cuts of its faces together."]}}